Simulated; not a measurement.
{"formula": "K2AgSbS4", "space_group": "Pnn2", "property": "point defect", "of": {"defect": "Sb on Ag's site", "site": ["Ag", "2b", 0, 0.5, 0.7968]}, "method": {"name": "r²SCAN+rVV10 supercell at one k-point, searched from several starting structures in PBEsol, corrected for its size, and set against HSE06's band edges", "program": "VASP 6.6.1, with our DFT code for the band edges and the permittivity, and pydefect 0.10.1 for the correction"}, "notes": ["Charges from +4 to −4 were calculated, in a supercell of 64 atoms whose images lie 12.9 Å apart. There, at one mean-value k-point, away from Γ, VASP relaxed 37 defect structures with PBEsol, and then, with r²SCAN+rVV10, the best at each charge that the defect held. A relaxation stops, often at its first step in the second functional, once it is predicted to gain under 4 meV more in the first or 8 meV in the second, and that gain is counted. One that runs out of steps may have up to 50 meV left. The size correction (after Kumagai and Oba) uses a static permittivity of 8.4 to 8.9 by axis. Of two sites it is on the one that is lowest at a charge of +4, by 1.02 eV in PBEsol. Its other charges were started only there, and on another site its levels may differ.", "Only the nearest neighbours are listed, so longer bonds may be left out.", "The remaining notes are on the crystal's structure and ground state.", "r²SCAN+rVV10 puts Cu's and Ag's filled d levels too high, so such a compound's gap is typically 0.6 to 1.1 eV too narrow, and can close."], "caution": "Some of these results are doubtful; see the notes after them.", "values": {"stable_charges": null, "transition_levels": null, "formation_energy_with_fermi_level_at_valence_band_top_eV": null, "formation_energy_with_fermi_level_in_mid_gap_eV": null}, "structure": {"cell": {"a": 10.212, "b": 10.494, "c": 7.852}, "sites": [["K", "2a", 0, 0, 0], ["K", "2b", 0, 0.5, 0.3376], ["K", "4c", 0.2548, 0.2291, 0.4994], ["Ag", "2a", 0, 0, 0.5125], ["Ag", "2b", 0, 0.5, 0.7968], ["Sb", "4c", 0.2281, 0.7742, 0.5001], ["S", "4c", 0.0449, 0.7974, 0.3196], ["S", "4c", 0.075, 0.2783, 0.8438], ["S", "4c", 0.2145, 0.9486, 0.6881], ["S", "4c", 0.2182, 0.577, 0.64]], "relaxed_in": "r²SCAN+rVV10", "starting_structure": "a measured one from the Crystallography Open Database"}, "ground_state": {"method": "r²SCAN+rVV10", "program": "our DFT code", "energy_above_hull_meV_per_atom": 2, "magnetic_order": "none"}, "notes_on_the_results": {"notes": ["The band edges are HSE06's, by our DFT code, 2.2 eV apart. Aligned by the mean electrostatic potential, HSE06's valence-band top lies 0.42 eV below r²SCAN+rVV10's, and its conduction-band bottom 0.27 eV above r²SCAN+rVV10's, whose gap is 1.51 eV with the supercell's settings. These values leave out spin–orbit coupling, which hardly changes the ground state's gap. Unless it is said below, a deep level stays put while those edges move, so its depth changes by that edge's shift.", "The defect's levels aren't settled, since at a charge of −4 the whole cell rearranged. Started from the same rearrangement, the perfect supercell gains nothing that matters in PBEsol, so the rearrangement is the defect's own, and reaches too far for this cell.", "The study goes on without counting those runs of the defect, so none of the numbers below is settled. As the Fermi level rises through the gap, the defect's charge goes from +2 to +1, then 0, then −2. (+2/+1) lies 0.41 eV above the valence-band top and 1.79 eV below the conduction-band bottom. (+1/0) lies 0.69 eV above the valence-band top and 1.51 eV below the conduction-band bottom. (0/−2) lies 1.39 eV above the valence-band top and 0.81 eV below the conduction-band bottom. It takes more than one electron at once (negative U), and there the charge −1 lies 0.14 eV higher.", "At a charge of +2, it has 4 S at 2.55 to 2.68 Å, where Ag had 4 S at 2.48 to 2.67 Å, and lies 0.3 Å off the site. At a charge of +1, with one unpaired electron and 69% of the atoms' spin on one Sb and three S, it has 4 S at 2.37 to 2.72 Å, where Ag had 4 S at 2.48 to 2.67 Å, and lies 0.5 Å off the site. At a charge of 0, it has 4 S at 2.32 to 2.75 Å, where Ag had 4 S at 2.48 to 2.67 Å, and lies 0.7 Å off the site, and one S atom has moved 0.9 Å towards the defect's site. At a charge of −2, it has 3 S at 2.37 to 2.54 Å, where Ag had 4 S at 2.48 to 2.67 Å (of which 1 S is now 3.03 Å away), and lies 0.7 Å off the site, and 2 S atoms have moved 1.0 to 1.3 Å off their sites.", "Formation energy, not settled: 1.48 eV with the Fermi level in mid-gap (0.39 eV at the valence-band top and −0.14 eV at the conduction-band bottom), under the conditions of growth that favour the defect most, with chemical potentials, counted from the elements at 0 K, of −0.84 eV for Sb and −0.15 eV for Ag, in equilibrium with solid AgS₂ (structure by analogy), solid KAg₅S₃ from the Materials Project, solid KSbS₂ from the Materials Project and solid K₃SbS₄ from the Materials Project. Where the energy is below zero, the defect would form until it had moved the Fermi level. These energies put the crystal 2 meV per atom above its competing phases of other formulas, which is within the functional's error, so it is taken as level with them, which narrows the chemical potentials' range or fixes them.", "At a charge of −2 the defect can capture a hole from the valence-band top, which frees 1.25 eV. Its luminescence isn't settled, since its levels aren't, so these numbers are only for information. The atoms then move, by 11.1 amu^½ Å in mass-weighted distance, and give 0.26 eV to phonons, so the emission peaks at 0.99 eV. Of that relaxation, 0.16 eV is the correction for the cell's size, mostly for the ions' polarisation beyond it. The motion and its forces are only those within the cell. By the forces that set off that motion, the phonons' mean energy is 29 meV, and so the Huang–Rhys factor is 8.8. That makes the band 0.21 eV wide at half its height in the cold, and 0.29 eV at 300 K. The two states' parabolas cross 0.93 eV up, which is the classical barrier to capture without light. Any error in HSE06's gap passes into these energies. This capture is at the level (−1/−2), 1.25 eV above the valence-band top and 0.95 eV below the conduction-band bottom. That isn't among the levels above, since the state at a charge of −1 misses being stable by 0.14 eV where it comes nearest. In that state, with one unpaired electron and 89% of the atoms' spin on four S and one Sb, it has 4 S at 2.34 to 2.75 Å, where Ag had 4 S at 2.48 to 2.67 Å, and lies 0.6 Å off the site, and one S atom has moved 0.9 Å towards the defect's site.", "At a charge of −4 at least one starting structure didn't settle, or rearranged the whole cell, and is left out. Not every starting structure settled in the search for a distortion that traps an electron at a charge of +2, so a lower state at a charge of +1 may have been missed.", "These further numbers aren't settled. Another state at a charge of −4 isn't counted, since the whole cell rearranged. If it is counted, then by r²SCAN+rVV10's own states, at +2, +1, 0, −1, −2, −3 and −4, (−2/−4) lies 0.07 eV below the conduction-band bottom. At a charge of +1 the search for a trapped electron found one that is bound by 1.90 eV, but its level reached the gap's other edge, where this method can't follow it."], "on_the_method": {"known_error": "This sort of defect wasn't checked systematically, but donors' levels deeper than 0.1 eV were 0.4 eV from measured ones on average, and anion vacancies' 0.6 eV; formation energies were 0.5 eV off for Schottky and Frenkel pairs, nearly all in halides, and a like calculation of neutral oxygen vacancies was 0.8 eV off."}}, "run_times": {"this_property": ["Our DFT code, r²SCAN single point (32 atoms, 3×3×3 k-mesh): 34 s on 4 vCPUs (AMD EPYC).", "Our DFT code, r²SCAN single point (32 atoms, 54 k-points): 22 s on 16 vCPUs (AMD EPYC).", "Our DFT code, r²SCAN single point with band energies, 3 runs (32 atoms): from 17 s (36 k-points, bands at 4 k-points) to 43 s (3×3×3 k-mesh, bands at 47 k-points) on 16 vCPUs, summing to 85 s.", "Our DFT code, HSE06 single point with band energies (32 atoms, 12 k-points, bands at 2 k-points): 3.9 min on 32 vCPUs (Intel Xeon).", "Our DFT code, r²SCAN DFPT Γ-point phonons, permittivity and Born charges with their ground state (32 atoms, 24 k-points, further k-points of its own for the field's response): 3.7 min on 16 vCPUs (AMD EPYC).", "pydefect, finite-size charge corrections, 48 runs: 2 to 3 s each on 4 vCPUs, summing to 1.7 min.", "Its runs, timed or not, include those on the perfect crystal, and any on an element, but not those behind its hull of competing phases."]}}